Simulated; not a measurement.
{"formula": "Sr3Mn2FeO9", "space_group": "P-3m1", "property": "lattice thermal conductivity", "of": {"temperature_K": 300}, "method": {"name": "the phonons' Boltzmann equation with three-phonon, four-phonon and isotope scattering but none by electrons or spins, and wave-like tunnelling between branches, on forces from r²SCAN+U", "program": "The DFT code, phono3py 4.13 and FourPhonon 1.3, with our own scripts for the force constants", "known_error": "In our test on six metals, against the lattice's part in published calculations that have the electrons' scattering, three came within 15% and three were about 2 to 4 times too high, and four carbides and nitrides that we checked for their high values were 4 to 9 times too high."}, "notes": ["The crystal is taken as perfectly ordered, and any mixing of its elements on one kind of site, as in a solid solution, would usually lower the conductivity, and greatly if their masses differ widely.", "The conductivity is a mean over directions, for the perfect lattice as it is at 0 K, whether or not that survives to this temperature.", "The force constants were fitted to the forces in 84 randomly displaced supercells, without the long-range forces of Born charges, which need a gap.", "The forces are those of the ferromagnetic state that was calculated, at 0 K. Heat that the spins carry is left out, and so is their scattering of phonons. That scattering would lower the lattice's part, above all where the spins are disordered.", "The strongest bonds set the cubic forces' share, which says little of a loosely held atom.", "The carriers' medians are weighted by the heat that each mode carries, and that of the free path needn't be the product of the other two. These medians follow whichever modes still carry the heat, so more scattering can raise them.", "Branches are counted from the lowest at each wavevector.", "The phonons' mesh has 567 wavevectors, and a listed mode's share of the heat is that of all its equivalent wavevectors together. The modes nearest Γ also stand for the longer waves that the mesh misses, so their shares, and those of the lowest frequencies, depend on the mesh.", "Tunnelling between branches is in the conductivity, and is left out of the shares of the heat and of the medians.", "An element's sites are numbered in the order in which the structure lists them.", "The heat capacity and the diffusivity too are the vibrations' alone.", "The supercells' electrons are smeared by 0.2 eV, which weakens any anomaly that comes from the Fermi surface.", "Wavevectors q are in the reciprocal axes of the conventional cell.", "The remaining notes are on the crystal's structure and ground state.", "r²SCAN+U can choose the wrong magnetic order, or give one to a crystal that really has none."], "caution": "Some of these results are doubtful; see the notes after them.", "values": {"conductivity_W_per_m_K": 5.9, "conductivity_by_axis_W_per_m_K": {"a": 6.1, "b": 6.1, "c": 5.6}, "isotopically_pure_conductivity_W_per_m_K": 6.0, "conductivity_in_100_nm_grains_W_per_m_K": 4.7, "conductivity_by_axis_within_one_100_nm_grain_W_per_m_K": {"a": 4.8, "b": 4.8, "c": 4.3}, "frequency_below_which_heat_is_carried_in_100_nm_grains_cm-1": {"50%": 105, "90%": 324}, "percent_of_heat_by_the_lowest_three_branches_in_100_nm_grains": 53, "lattice_thermal_diffusivity_mm2_per_s": 2.0, "isochoric_heat_capacity_MJ_per_m3_K": 2.97, "heat_carriers": {"median_free_path_nm": 16, "median_speed_km_per_s": 3.5, "median_lifetime_ps": 5.2, "percent_of_heat_capacity_that_carries_half_the_heat": 1.1}, "frequency_below_which_heat_is_carried_cm-1": {"50%": 90, "90%": 259}, "percent_of_heat_by_frequency_cm-1": {"0 to 50": 16, "50 to 100": 41, "100 to 150": 13, "150 to 200": 11, "200 to 250": 8, "250 to 300": 2, "300 to 350": 2, "350 to 400": 3, "over 400": 3}, "percent_of_heat_by_branch": {"1": 19, "2": 22, "3": 23, "4": 1, "5": 1, "6": 1, "7 to 45": 33}, "modes_that_carry_the_most_heat": [{"branch": 3, "at": "q = (1/9, 0, 0)", "equivalent_wavevectors": 6, "frequency_cm-1": 56, "speed_km_per_s": 6.7, "lifetime_ps": 20, "percent_of_heat": 7.9}, {"branch": 2, "at": "q = (1/9, 0, 0)", "equivalent_wavevectors": 6, "frequency_cm-1": 33, "speed_km_per_s": 4.1, "lifetime_ps": 22, "percent_of_heat": 3.3}, {"branch": 3, "at": "q = (0, 0, 1/7)", "equivalent_wavevectors": 2, "frequency_cm-1": 51, "speed_km_per_s": 6.8, "lifetime_ps": 25, "percent_of_heat": 3.3}, {"branch": 3, "at": "q = (1/9, 0, 1/7)", "equivalent_wavevectors": 6, "frequency_cm-1": 73, "speed_km_per_s": 6.0, "lifetime_ps": 11, "percent_of_heat": 2.9}, {"branch": 2, "at": "q = (0, 1/9, 1/7)", "equivalent_wavevectors": 6, "frequency_cm-1": 45, "speed_km_per_s": 4.0, "lifetime_ps": 21, "percent_of_heat": 2.5}, {"branch": 1, "at": "q = (0, 1/9, 1/7)", "equivalent_wavevectors": 6, "frequency_cm-1": 45, "speed_km_per_s": 4.0, "lifetime_ps": 21, "percent_of_heat": 2.5}, {"branch": 3, "at": "q = (0, 1/9, 1/7)", "equivalent_wavevectors": 6, "frequency_cm-1": 71, "speed_km_per_s": 5.9, "lifetime_ps": 9.6, "percent_of_heat": 2.5}, {"branch": 1, "at": "q = (1/9, 0, 0)", "equivalent_wavevectors": 6, "frequency_cm-1": 33, "speed_km_per_s": 4.0, "lifetime_ps": 17, "percent_of_heat": 2.4}], "heat_capacity_weighted_anharmonic_linewidth_percent_of_frequency": 2.6, "cubic_forces_at_classical_thermal_displacements_percent_of_harmonic": 18, "four_phonon_percent_of_heat_carrying_phonons_scattering": 11, "tunnelling_percent_of_conductivity": 12}, "structure": {"cell": {"a": 5.448, "c": 6.678}, "sites": [["Sr", "1a", 0, 0, 0], ["Sr", "2d", "1/3", "2/3", 0.332], ["Mn", "2d", "1/3", "2/3", 0.8326], ["Fe", "1b", 0, 0, 0.5], ["O", "3e", 0.5, 0, 0], ["O", "6i", 0.1706, 0.8294, 0.6716]], "relaxed_in": "r²SCAN+U (U = 1.7 eV on Mn and 2.5 eV on Fe)", "starting_structure": "a calculated one from the Alexandria database"}, "ground_state": {"method": "r²SCAN+U", "program": "dft", "energy_above_hull_meV_per_atom": 29, "magnetic_order": "ferromagnetic"}, "notes_on_the_results": {"notes": ["In r²SCAN+U the crystal has no gap, or one of under 0.1 eV. Heat that electrons carry, which is most of a good metal's, is left out, and so is their scattering of phonons. In our test, InAs, InSb and black phosphorus, whose calculated gaps are under 0.1 eV, came within 13% of their measured conductivities. Cu, TiC and θ-TaN came within 15% of the lattice's part in published calculations that have that scattering, but W was 4 times as high. Al was about 2 to 3.5 times as high as published even without it. TiN, HfN, TaC and NbC, which were checked for their high values, were 4 to 9 times as high as published lattice parts.", "The conductivity would be 12% higher without four-phonon scattering, and 1% lower in the relaxation-time approximation.", "Our own correction for the longest sound waves, which phono3py's mesh samples poorly, gives 12% of the conductivity.", "The grains' walls are taken to scatter every phonon. The conductivity in grains includes 0.72 W/(m K) of tunnelling, which was calculated again with the walls' scattering added to the modes' widths. The values by axis within one grain include tunnelling.", "Tunnelling isn't calculated again for the mean values without four-phonon scattering and with one isotope of each element, but is held at 0.72 W/(m K).", "By the fitted force constants, the lowest optical mode at Γ is 131 cm⁻¹, moving the atoms mostly along c, with 95% of its kinetic energy on Sr (57% on Sr1 and 38% on Sr2); and the lowest mode of the waves that double the cell, at A, is 89 cm⁻¹, moving the atoms mostly perpendicular to c, with 60% of its kinetic energy on Sr (41% on Sr1 and 19% on Sr2), 27% on O (23% on O1) and 13% on Mn. A mode can be low because its atoms are heavy, so these shares needn't show which atom is held most loosely.", "A separate calculation of its harmonic spectrum, by frozen waves, found no imaginary mode at its own wavevectors.", "The remaining notes are on the crystal's structure and ground state.", "The ground state's Fermi level lies about 0.4 eV below a gap of about 0.7 eV, with 1 hole between them for every 15 atoms.", "The crystal comes out as a metal with its U, which suits insulators: a U favours moments, and an order of charges or orbitals that would open a gap can be missed."]}, "run_times": {"this_property": ["Drawing of randomly displaced supercells: 2 s on 4 vCPUs (Intel Xeon).", "r²SCAN+U single point, 88 runs (spin-polarised): from 32 s (45 atoms, 3×3×3 k-mesh) to 3.0 min (75 atoms, 48 k-points) on 16 vCPUs, summing to 1.8 h.", "phono3py and FourPhonon, phonon Boltzmann transport with three-phonon scattering and randomly sampled four-phonon processes, after a fit of force constants to given forces (15 atoms, 567 three-phonon q-points): 4.0 min on 16 vCPUs (AMD EPYC).", "Together these used 30 vCPU-hours."]}}